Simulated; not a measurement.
{"formula": "AgCuCd2F8", "space_group": "P-1", "property": "orbital make-up of the electronic states", "method": {"name": "r²SCAN+U (U = 3 eV on Cu), with Löwdin's projections of the states", "program": "our DFT code", "known_error": "In our tests on eleven compounds of Cr to Ni, VASP's U, which acts on other orbitals than our DFT code's, gave the d states 1 to 9 points more of the valence edge, in one made the lowest empty state another band's, and moved the d states' centre up by up to 0.4 eV and the anion's p down by up to 0.6 in the five where those were compared, while another choice of orbitals often changes a share by 10 to 60% of itself."}, "notes": ["Our DFT code projects the states on free atoms' orbitals, made orthogonal by Löwdin's method, and our own script averages over energy, so counts and shares are approximate.", "A shell's centre is the mean energy of the middle 80% of its filled states, over all its element's atoms, and its marks are the means around their 10% and 90% points. Its count includes its share of the bonds, so a formally empty shell has one too.", "What a shell has below the lowest energy that is counted, as in the 2s bands of N, O and F, is left out, so its count can be short.", "In our tests against measurement (in arXiv:1505.05245 and arXiv:2007.11150), r²SCAN put the d states of Zn and Cd 1.6 to 3.2 eV too high.", "Energies are from the valence-band top, and states are counted down to −12 eV, or −17 for Cd 4d. A shell may have gaps between its marks, so its centre is a mean and needn't be a level. Weight in a distant band can pull a mark far out, and the centre too.", "The U lowers the filled states of the shell that it acts on and raises the empty ones, so these figures depend on its size.", "The shares of the highest filled and the lowest empty state are means over any states that are degenerate with them. Those within 0.3 eV can differ, since a flatter band nearby can outweigh that state.", "The rest of the states lies in shells that aren't named, such as most elements' outer s, or in no orbital, as between the atoms. Most metals' empty p shells aren't projected on, so their neighbours' counts and shares take in part of that weight.", "The remaining notes are on the crystal's structure and ground state.", "r²SCAN+U can choose the wrong magnetic order, or give one to a crystal that really has none.", "Where Cu is beyond divalent, the gap and the moments can be false: r²SCAN with a U gave both to LaCuO₃, whose films are paramagnetic metals (Wang et al., arXiv:2504.07369, 2025)."], "caution": "The crystal's structure or ground state is in some doubt; see the notes after the results.", "structure": {"cell": {"a": 3.851, "b": 5.3, "c": 7.704, "alpha": 82.82, "beta": 88.93, "gamma": 82.64}, "sites": [["Ag", "1a", 0, 0, 0], ["Cu", "1b", 0, 0, 0.5], ["Cd", "2i", 0.4966, 0.4889, 0.2566], ["F", "2i", 0.0525, 0.2702, 0.775], ["F", "2i", 0.0576, 0.2223, 0.2917], ["F", "2i", 0.4152, 0.7623, 0.4724], ["F", "2i", 0.4525, 0.7464, 0.9733]], "relaxed_in": "r²SCAN+U (U = 3 eV on Cu)", "starting_structure": "a calculated one from the Alexandria database"}, "values": {"filled_shells": {"Ag 4d": {"electrons_per_atom": 9.3, "centre_eV": -2.2, "lower_mark_eV": -4.7, "upper_mark_eV": -0.5}, "Cu 3d": {"electrons_per_atom": 9.1, "centre_eV": -3.07, "lower_mark_eV": -5.4, "upper_mark_eV": -1.3}, "Cd 4d": {"electrons_per_atom": 10.0, "centre_eV": -5.88, "lower_mark_eV": -6.5, "upper_mark_eV": -3.6}, "F 2p": {"electrons_per_atom": 5.7, "centre_eV": -3.07, "lower_mark_eV": -5.4, "upper_mark_eV": -1.3}}, "shares_within_0.3_eV_of_the_valence_band_top_percent": {"F 2p": 50, "Ag 4d": 46, "Cd 4d": 1, "the rest": 2}, "shares_within_0.3_eV_of_the_conduction_band_bottom_percent": {"Ag 4d": 59, "F 2p": 38, "the rest": 3}, "shares_of_the_highest_filled_state_percent": {"F 2p": 52, "Ag 4d": 45, "Cd 4d": 1, "Cu 3d": 1, "the rest": 2}, "shares_of_the_lowest_empty_state_percent": {"Ag 4d": 59, "F 2p": 38, "the rest": 3}}, "ground_state": {"method": "r²SCAN+U", "program": "our DFT code", "energy_above_hull_meV_per_atom": 31, "magnetic_order": "ferrimagnetic"}, "notes_on_the_results": {"notes": ["The remaining notes are on the crystal's structure and ground state.", "The electrons with a U may settle in several states, and this is the lowest that a search found in this cell.", "The crystal has moments on Ag, which has no U, and in our tests on such compounds the gap in r²SCAN+U was typically a third of HSE06's."]}, "run_times": {"this_property": ["Our DFT code, r²SCAN+U single point with density of states (12 atoms, 140 k-points, 1,320-point k-mesh for the density of states, spin-polarised): 2.6 min on 16 vCPUs (Intel Xeon)."]}}